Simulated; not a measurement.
{"formula": "Zr2GeSiTe2", "space_group": "P-4m2", "property": "phonon-limited electrical resistivity", "method": {"name": "An attempt at harmonic phonons and their coupling to the electrons by linear response in PBEsol, with spin–orbit coupling, and then at the Boltzmann equation, whose result our own script scales to the converged plasma energy", "program": "dft"}, "notes": ["Ge and Si are ordered here on sites with like surroundings, over which a real sample may mix them at random. The resistivity is the ordered model's. Scattering by disorder is left out, and can far outweigh the phonons', so the disordered alloy's may be many times higher.", "The second relaxation and the linear response have no dispersion forces.", "The second relaxation has no spin–orbit coupling.", "It's in PBEsol since we don't run r²SCAN's linear response with spin–orbit coupling."], "caution": "Some of these results are doubtful; see the notes after them.", "values": {"resistivity_300K_microohm_cm": null}, "structure": {"cell": {"a": 3.724, "c": 9.775}, "sites": [["Zr", "2g", 0, 0.5, 0.219], ["Ge", "1a", 0, 0, 0], ["Si", "1b", 0.5, 0.5, 0], ["Te", "2g", 0, 0.5, 0.647]], "relaxed_in": "r²SCAN+rVV10", "starting_structure": "a calculated one from the Open Quantum Materials Database"}, "ground_state": {"method": "r²SCAN+rVV10", "program": "dft", "energy_above_hull_meV_per_atom": 4, "magnetic_order": "none"}, "notes_on_the_results": {"notes": ["No value is given. Its Fermi surface has features that are too fine for the mesh. There were 2 runs, in which the phonons' mesh, the k-points and the Fermi surface's mesh stood for supercells of the following widths. At 11, 34 and 90 Å, the Fermi surface wasn't well resolved, and λ was 0.067. At 11, 34 and 135 Å, the same happened. No larger mesh was tried, by our limits on a calculation's memory and time.", "The run's numbers follow all the same. They may be far off.", "The DFT code relaxed the crystal again in PBEsol, where its volume is 7.1% smaller, its cell's proportions change by 10% and its atoms move by up to 0.17 Å. Linear response gave its harmonic phonons and their coupling to the electrons, with spin–orbit coupling, on a mesh that stands for a supercell 11 Å wide. The electrons' smearing of 0.4 eV, with which the phonons were calculated, can hide a weak charge-density wave. For the sums over the Fermi surface, the phonons and their coupling were interpolated onto a much denser mesh.", "By the Boltzmann equation, phonons give a perfect crystal 31.9 μΩ cm at 300 K, as the inverse of its mean conductivity. It is 26.3 in the plane of a and b, and 55.4 along c.", "Carriers, in PBEsol: a plasma energy of 1.61 eV, 0.07 states per eV per atom at the Fermi level, and a root mean square speed of 0.55 × 10⁶ m/s. The plasma energy is a root mean square over directions. It is 1.74 in the plane of a and b, and 1.30 along c. The density of states is averaged over much less than 0.1 eV, and a mean over that range differs from it.", "Scattering: λ = 0.07, and λ_tr = 0.07 with each collision counted by how much it turns the current. Half of λ_tr comes from phonons under 20.6 meV. The lifetime, by Drude's formula, is 59.3 fs.", "In μΩ cm, the resistivity is 1207 λ_tr over the square of the plasma energy in eV, times 0.94 for how fully 300 K excites the phonons, and times 1.12 for the rest: the current favours the states that scatter least, and the bands change within kT of the Fermi level. With only the temperature and the phonons' excitation changed, as in Ziman's formula, it rises by 0.373% per K at 300 K, and falls to 4.51 μΩ cm at 77 K, where that formula errs high. Half of the resistivity at 77 K comes from phonons under 12.2 meV.", "The mean free path, weighted by the current, is 31.5 nm. A square wire 8 nm wide along a, the best of three directions at right angles, would have 121 μΩ cm, if its walls scatter every electron diffusely. Wires in other directions may differ: in our two tests on cubic metals, they gave up to 7% more in NiAl, and about twice as much in ReO₃.", "By Drude's formula, the resistivity is scaled from the plasma energy on the Fermi surface's mesh to the converged one. The mean free path isn't scaled, and its change with the mesh isn't given. With an eighth of the points on the mesh for the Fermi surface, the resistivity comes out within 1%, and the wire's differs by under 1%. The density of states on the mesh for the Fermi surface is 10% below the converged one, so λ is probably about as much too low. The figure that is given for the states at the Fermi level is the converged one, and not the mesh's. These numbers are from the run at 11, 34 and 135 Å. At q = (0.5, 0, 0), q = (0.5, 0, 0.5), q = (0.5, 0.5, 0) and q = (0.5, 0.5, 0.5) in the reciprocal axes of the cell that is given, where a distortion would double the primitive cell, the phonons are merely interpolated, so an instability there could be missed."], "on_the_method": {"known_error": "In our tests on 16 heavy metals it gave 0.6 to 1.3 times the measured resistivities, and typically 0.85 times. Those runs had passed the checks that this one failed."}}, "run_times": {"this_property": ["PBEsol single point, 2 runs (6 atoms): 7 s (72 k-points) and 10 s (288 k-points) on 4 vCPUs (Intel Xeon).", "PBEsol relaxation, 2 runs (6 atoms): 25 s (294 k-points, 8 steps) and 26 s (726 k-points, 6 steps) on 4 vCPUs (Intel Xeon).", "PBEsol+SOC DFPT electron–phonon coupling with its ground state, Boltzmann resistivity and Eliashberg equations, 2 runs (6 atoms, 486 k-points, 18-point q-mesh): 53 min (9,216-point fine k- and q-mesh) and 57 min (31,104-point fine k- and q-mesh) on 60 vCPUs (Intel Xeon).", "Together these used 110 vCPU-hours."]}}